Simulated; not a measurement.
{"formula": "K5PuF9", "space_group": "Cmc2_1", "property": "magnetic ground state among collinear orders", "method": {"name": "r²SCAN+U (U = 1 eV on Pu)", "program": "dft", "known_error": "Our tests don't give its error for the magnetic order of a compound of Np or Pu, and it can choose the wrong order, or give one to a crystal that really has none."}, "notes": ["The moments are spins alone, and a site's is that within a sphere whose radius is about 0.4 of its atom's shortest bond.", "The values with spin–orbit coupling rest on a further run, with no atom moved and the spins started along c. All the others leave it out. A small change in an actinide's spin doesn't show that the coupling matters little.", "The moments on plutonium are the spins alone, without the orbital moment, which opposes the spin and is usually as large or larger. The real moments on plutonium, and their order, may be quite different, or they may vanish.", "With spin–orbit coupling a gap in r²SCAN+U is usually too narrow, so it needn't be nearer the real one than the gap without."], "caution": "Some of these results are doubtful; see the notes after them.", "structure": {"cell": {"a": 7.834, "b": 12.648, "c": 10.374}, "sites": [["K", "4a", 0, 0.0807, 0], ["K", "8b", 0.2406, 0.1409, 0.3407], ["K", "8b", 0.25, 0.3977, 0.1908], ["Pu", "4a", 0, 0.3389, 0.54], ["F", "4a", 0, 0.0204, 0.2504], ["F", "4a", 0, 0.154, 0.5134], ["F", "4a", 0, 0.2522, 0.7418], ["F", "4a", 0, 0.3026, 0.3278], ["F", "4a", 0, 0.4575, 0.7008], ["F", "8b", 0.182, 0.4652, 0.469], ["F", "8b", 0.2328, 0.2205, 0.0673]], "relaxed_in": "r²SCAN+U (U = 1 eV on Pu)", "starting_structure": "a guess, made by putting other elements into another crystal's structure, and relaxing or resizing it with learned potentials"}, "values": {"magnetic_order": "ferromagnetic", "kind_of_order_is_decided_in_this_method": false, "net_moment_μB_per_formula_unit": 4.0, "magnetisation_T": 0.18, "site_moments_μB": {"Pu": 3.56}, "with_spin_orbit": {"sizes_of_spin_moments_μB": {"Pu": 3.41}, "net_spin_moment_μB_per_formula_unit": 3.85}, "without_it_on_the_same_k_points": {"sizes_of_spin_moments_μB": {"Pu": 3.56}, "net_spin_moment_μB_per_formula_unit": 4.0}, "list_of_orders": [{"order": "spins opposed in none of the Pu–Pu pairs at 6.60 Å, all at 6.88 Å and all at 7.44 Å", "energy_meV_per_magnetic_atom": -0.1}, {"order": "spins opposed in all of the Pu–Pu pairs at 6.60 Å, none at 6.88 Å and all at 7.44 Å", "energy_meV_per_magnetic_atom": 0.0}, {"order": "spins opposed in half of the Pu–Pu pairs at 6.60 Å, half at 6.88 Å and all at 7.44 Å", "energy_meV_per_magnetic_atom": 0.0}, {"order": "spins opposed in none of the Pu–Pu pairs at 6.60 Å, half at 6.88 Å and half at 7.44 Å", "energy_meV_per_magnetic_atom": 0.0}, {"order": "parallel spins", "energy_meV_per_magnetic_atom": 0}]}, "ground_state": {"method": "r²SCAN+U", "program": "dft", "energy_above_hull_meV_per_atom": 0}, "notes_on_the_results": {"notes": ["By their coarse meshes of k-points, the list's energies can be several meV off.", "The lowest orders that were compared lie within 1 meV per magnetic atom of each other, so in this method the crystal would order only below about 10 K, if at all, unless other pairs of spins couple more strongly.", "The magnetic order is undecided, since the lowest states are too close to rank with confidence. One of them has opposed spins and no net moment, and the values are for another.", "This is the lowest state found from nine collinear starts. The list's distances and energies, per Pu, are from rougher runs with fewer k-points, on the structure relaxed from parallel spins. The differences below zero are too small for those runs to tell, and the lowest had no final run. The list leaves out further states, from 0.0 up.", "The electrons with a U may settle in several states, and this is the lowest that a search found in this cell."]}}